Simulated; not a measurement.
{"material": "amorphous Zr₆₃B₂₀Ti₁₇", "family": "amorphous metals", "design": {"base": "Zr", "second": "Ti", "second_percent": 17, "third": "B", "third_percent": 20, "fourth": null, "fourth_percent": 0}, "nominal_atomic_percent": {"B": 20.0, "Ti": 17.0, "Zr": 63.0}, "method": "One cell of this glass, which learned potentials quenched from the melt and DFT then relaxed. One cell's values scatter about the glass's. So fast a quench leaves more disorder than a real glass has, and the composition may really crystallise or unmix. VASP then calculated the cells in r²SCAN at one k-point, without spin. A cell counts as relaxed if no force is over 0.15 eV/Å. For the moduli, our DFT code relaxed the atoms of this cell further, to a tolerance of 0.01 eV/Å, in r²SCAN at one k-point, at VASP's volume and with spin treated as in VASP. Atoms moved by up to 0.33 Å, so the moduli are of a slightly different structure from the other values'. Our DFT code then relaxed the atoms again under each of six strains, at ±1%. A cell gives no moduli if an atom then moves by over 0.15 Å. One k-point is coarse for a metal, so a finer mesh could move the moduli either way. The moduli are Voigt's averages, an upper bound. Neighbours are counted within the mean of their solid-angle shells (but within 0.4 Å of the sum of their covalent radii for a pair of B or P with B, Si, P or Ge), and their means are over the atoms. The mean bond length averages each kind of bond's median. The formation energy is from the elements' crystals and molecules, whose runs had their own cutoff and k-meshes, with no correction.", "check_against_measurements": {"summary": "Against measurements on amorphous metals, this method's mean error, and its root-mean-square error in a change, were: density 3% high and 9% (31 cases); Young's modulus 9% low and 17% (58 cases, and 2 with no value). Over amorphous materials of all sorts, they were 1% high and 2% for 50 bond lengths, and 1% high and 13% for 53 coordination numbers. No formation energy or thermal conductivity was compared. Magnetisations were compared almost only for alloys rich in Fe, Co and Ni. The spins start parallel, so a dilute alloy can keep a moment here and really be no ferromagnet, as Co₄₅Y₅₅ did, with 0.12 T. Moduli for which DFT relaxed the atoms under strain, as here, weren't compared with measurements. In those that were, a learned potential proposed how the atoms shift, which relaxes them less fully, and so gives stiffer values. So this record's method is probably further below measured moduli, on average, than that comparison shows.", "properties": {"density": {"bar": "missed, with an error in a change of 9%, against a bar of 5.5% and 80% for predicting no change", "least_change_taken_as_resolved": "10%"}, "Young's modulus": {"bar": "unchecked", "least_change_taken_as_resolved": "22%"}}}, "atoms_in_the_cell": {"B": 20, "Ti": 17, "Zr": 63}, "density_g_per_cm3": 5.995, "youngs_modulus_gpa": 82.507, "mean_coordination": 11.76, "mean_bond_length_angstrom": 2.95, "formation_energy_ev_per_atom": -0.098, "bulk_modulus_gpa": 99.95, "shear_modulus_gpa": 30.279, "failures": [], "structure_from_the_learned_potential": {"cubic_cell_side_angstrom": 12.356, "positions_angstrom": {"B": [[7.97, 3.735, 1.903], [8.698, 0.865, 7.051], [9.025, 1.939, 9.901], [10.767, 9.809, 1.769], [8.159, 3.766, 5.951], [3.248, 3.621, 12.133], [5.389, 1.861, 7.264], [8.633, 0.469, 8.827], [11.723, 5.957, 11.794], [4.345, 0.582, 6.805], [10.388, 6.197, 7.129], [7.184, 9.884, 2.842], [2.541, 2.207, 0.634], [6.33, 3.835, 1.315], [4.022, 8.509, 8.212], [1.664, 8.763, 1.873], [9.123, 2.426, 6.48], [11.637, 12.058, 8.005], [6.784, 8.34, 10.088], [8.141, 7.692, 10.925]], "Ti": [[3.858, 0.312, 2.494], [11.314, 8.229, 7.029], [2.197, 2.264, 10.701], [7.106, 1.654, 5.543], [8.276, 11.749, 3.941], [3.353, 3.0, 7.498], [8.982, 2.592, 3.824], [0.361, 0.433, 9.91], [10.537, 10.196, 4.107], [7.66, 5.907, 1.027], [3.62, 9.712, 3.067], [8.909, 8.443, 2.414], [9.408, 5.766, 11.015], [7.376, 2.299, 8.302], [2.633, 12.286, 0.011], [10.524, 1.67, 8.172], [11.339, 2.98, 3.073]], "Zr": [[11.879, 7.591, 1.867], [8.302, 10.196, 10.044], [1.381, 8.204, 4.448], [5.785, 11.221, 1.236], [6.298, 8.61, 7.743], [6.607, 11.926, 7.547], [5.242, 10.395, 10.305], [1.582, 0.705, 7.456], [10.783, 7.352, 4.733], [5.88, 4.306, 6.816], [0.604, 3.4, 8.366], [3.818, 3.624, 2.241], [10.33, 4.717, 1.059], [8.004, 9.152, 5.12], [11.683, 6.237, 9.315], [4.272, 8.149, 5.619], [3.41, 9.425, 0.335], [2.559, 11.928, 4.899], [4.226, 7.607, 10.37], [7.172, 0.496, 10.823], [4.222, 0.637, 9.335], [3.505, 5.278, 4.825], [9.644, 10.957, 7.215], [7.567, 3.54, 11.448], [4.91, 1.851, 12.293], [4.916, 5.398, 0.079], [9.21, 4.397, 8.445], [10.748, 4.148, 5.861], [0.662, 5.249, 3.517], [9.059, 7.668, 8.691], [6.732, 5.945, 9.781], [4.286, 2.127, 4.864], [3.705, 10.643, 7.334], [10.732, 0.114, 2.445], [2.114, 5.217, 10.307], [1.162, 7.604, 11.725], [0.376, 10.508, 6.42], [1.065, 4.378, 0.631], [3.014, 6.829, 2.071], [10.277, 12.243, 10.621], [5.585, 11.148, 4.594], [4.818, 3.593, 9.792], [1.677, 8.123, 8.262], [11.157, 3.292, 10.782], [3.802, 6.041, 7.887], [11.044, 0.81, 5.461], [6.564, 8.496, 0.192], [6.676, 1.579, 2.431], [6.07, 7.671, 3.123], [0.804, 10.779, 2.741], [2.244, 10.56, 10.043], [1.412, 1.674, 2.833], [8.05, 6.275, 6.096], [11.653, 9.818, 9.328], [10.242, 8.37, 11.891], [0.062, 10.425, 0.019], [1.297, 3.059, 5.444], [0.021, 1.319, 0.287], [0.855, 5.885, 6.569], [8.762, 10.945, 0.863], [9.161, 1.755, 0.583], [6.438, 4.397, 3.778], [9.107, 5.574, 3.465]]}}, "structure_relaxed_by_dft": {"cubic_cell_side_angstrom": 12.336, "positions_angstrom": {"B": [[8.065, 3.707, 1.911], [8.682, 0.842, 6.998], [8.986, 1.889, 9.843], [10.722, 9.938, 1.817], [8.118, 3.744, 5.954], [3.277, 3.607, 12.177], [5.346, 1.824, 7.18], [8.581, 0.43, 8.788], [11.976, 5.373, 11.464], [4.289, 0.518, 6.757], [10.361, 6.229, 7.053], [7.013, 9.915, 2.906], [2.61, 2.161, 0.714], [6.442, 3.766, 1.309], [3.974, 8.399, 8.109], [1.588, 8.709, 1.79], [9.116, 2.425, 6.461], [11.726, 12.07, 7.957], [6.742, 8.306, 10.04], [8.099, 7.675, 10.856]], "Ti": [[3.65, 0.268, 2.376], [11.272, 8.276, 7.039], [2.244, 2.271, 10.703], [7.103, 1.696, 5.523], [8.281, 11.765, 4.13], [3.34, 2.933, 7.589], [9.02, 2.642, 3.82], [0.377, 0.651, 9.812], [10.523, 10.184, 4.19], [7.788, 5.898, 0.972], [3.716, 9.626, 2.955], [8.831, 8.561, 2.516], [9.537, 5.9, 11.017], [7.34, 2.288, 8.259], [2.954, 12.246, 12.113], [10.498, 1.646, 8.154], [11.407, 3.002, 3.099]], "Zr": [[11.672, 7.757, 1.998], [8.185, 10.219, 9.963], [1.411, 8.239, 4.404], [5.689, 11.23, 1.185], [6.253, 8.596, 7.739], [6.589, 11.876, 7.465], [5.098, 10.28, 10.27], [1.611, 0.76, 7.275], [10.798, 7.369, 4.751], [5.791, 4.252, 6.75], [0.581, 3.455, 8.379], [3.852, 3.645, 2.31], [10.397, 4.658, 0.989], [7.978, 9.133, 5.203], [11.666, 6.287, 9.19], [4.249, 8.224, 5.588], [3.327, 9.258, 0.206], [2.612, 11.793, 4.834], [4.33, 7.452, 10.24], [7.082, 0.526, 10.753], [4.244, 0.626, 9.287], [3.523, 5.486, 4.727], [9.663, 10.955, 7.221], [7.705, 3.534, 11.381], [5.015, 1.952, 0.06], [5.021, 5.335, 0.087], [9.202, 4.394, 8.456], [10.772, 4.116, 5.852], [0.655, 5.37, 3.533], [9.016, 7.665, 8.616], [6.791, 5.885, 9.792], [4.267, 2.076, 4.835], [3.58, 10.579, 7.373], [10.703, 0.14, 2.418], [2.067, 5.245, 10.428], [0.801, 7.448, 11.815], [0.419, 10.47, 6.455], [1.106, 4.204, 0.812], [2.972, 6.765, 1.93], [10.229, 12.216, 10.655], [5.546, 11.136, 4.565], [4.773, 3.604, 9.832], [1.657, 8.141, 8.63], [11.184, 3.129, 10.719], [3.64, 5.951, 7.832], [11.025, 0.833, 5.414], [6.545, 8.504, 0.177], [6.694, 1.532, 2.538], [6.084, 7.524, 3.113], [0.769, 10.786, 2.764], [2.07, 10.755, 10.032], [1.367, 1.7, 3.052], [8.017, 6.227, 6.051], [11.582, 9.815, 9.347], [10.029, 8.612, 11.941], [0.082, 10.38, 0.055], [1.459, 3.271, 5.485], [0.228, 1.191, 0.348], [0.822, 6.002, 6.563], [8.66, 11.009, 0.931], [9.074, 1.704, 0.631], [6.517, 4.339, 3.771], [9.11, 5.62, 3.422]]}}, "run_times": ["tight r²SCAN relaxation in our DFT code, 6 runs (100 atoms): 32 to 161 s each on 16 vCPUs (AMD EPYC, Intel Xeon).", "r²SCAN relaxations in our DFT code at a strain of each sign, 17 runs (100 atoms): 54 to 170 s each on 16 vCPUs (AMD EPYC, Intel Xeon)."]}